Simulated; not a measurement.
{"formula": "La2NiO4", "space_group": "Cmce", "property": "vacancy", "of": {"defect": "O vacancy", "site": ["O", "8e", 0.25, 0.4865, 0.25], "charge": 0}, "method": {"name": "r²SCAN+U (U = 2.4 eV on Ni) supercell, relaxed in a fixed cell", "program": "dft"}, "notes": ["It is in an antiferromagnetic supercell of 84 atoms that repeats every 11.2 Å.", "With a U, the energy of elemental O has a shift that is fitted to measured formation enthalpies.", "In the compound the chemical potential of O is at most its element's, and wherever it is lower, the vacancy costs less by as much.", "Only the neutral defect was calculated, though in a crystal with a gap a charged one may cost less.", "An element's sites are numbered in the order in which the structure lists them.", "The remaining notes are on the crystal's structure and ground state.", "In our tests on oxides of divalent Mn or Ni, the gap in r²SCAN with a U was mostly too narrow, by up to 1.8 eV.", "r²SCAN+U can choose the wrong magnetic order, or give one to a crystal that really has none."], "caution": "Some of these results are doubtful; see the notes after them.", "values": {"formation_energy_with_its_atom_put_in_its_element_eV": 5.13, "element_as": "O₂'s fitted energy", "change_of_net_moment_muB": 0.0}, "structure": {"cell": {"a": 5.475, "b": 12.444, "c": 5.609}, "sites": [["La", "8f", 0, 0.1366, 0.4874], ["Ni", "4a", 0, 0, 0], ["O", "8e", 0.25, 0.4865, 0.25], ["O", "8f", 0, 0.1778, 0.0527]], "relaxed_in": "r²SCAN+U (U = 2.4 eV on Ni)", "starting_structure": "a measured one from the Crystallography Open Database"}, "ground_state": {"method": "r²SCAN+U", "program": "dft", "energy_above_hull_meV_per_atom": 10, "magnetic_order": "antiferromagnetic"}, "notes_on_the_results": {"notes": ["Of the sites that DFT relaxed, the cheapest is O1.", "Relaxing moves the nearest atoms: 2 Ni by 0.19 Å inwards on average.", "The crystal's gap in r²SCAN+U is 2.48 eV, and the vacancy leaves 2.0 electrons in it, about 1.1 eV above the valence band.", "Taken as a simple anion's, the vacancy frees two electrons. A U can hold them on single atoms, so relaxations were started with them on chosen atoms, and with none chosen. In the lowest, no single atom with a U takes up much of them. Every start ended in that state. Other placements may be lower.", "A learned potential (PET-OMat) gave DFT its first guesses, and found no other low minimum by pushing the atoms around this vacancy. Also relaxed: O2, 1.03 eV higher (its largest move is Ni's 0.43 Å and its highest filled level lies about 1.5 eV above the valence band)."]}, "run_times": {"this_property": ["The learned potential PET-OMat, relaxations of a supercell with a vacancy (83 atoms, 2 defect positions): 42 s on 16 vCPUs (Intel Xeon).", "r²SCAN+U relaxation in a fixed cell, 6 runs (8 k-points, spin-polarised): from 2.0 min (84 atoms, 5 steps) to 6.8 min (83 atoms, 6 steps) on 16 vCPUs, summing to 22 min.", "r²SCAN+U relaxation in a fixed cell (83 atoms, 8 k-points, spin-polarised, 6 steps): 9 s on one H100 GPU.", "r²SCAN+U single point, 2 runs (14 atoms, spin-polarised): 21 s (96 k-points) and 50 s (48 k-points) on 4 vCPUs.", "r²SCAN+U single point (83 atoms, 16 k-points, spin-polarised): 3.9 min on 16 vCPUs (Intel Xeon).", "Together these used 7.1 vCPU-hours and 9 s of an H100.", "Its runs, timed or not, include those on the perfect crystal, but not any shared ones behind its element's energy."]}}